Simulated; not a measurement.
{"subject": "A step of wet etching: the Ga–N bond of GaF₂(H₂O)–NHGa(OH)₂(H₂O), attacked in water by HF₂⁻, with 3 further water molecules", "context": "The cluster is a free molecule that stands for one site of GaN, with no lattice to hold it. A metal starts with at most four neighbours here, fewer than it has in many solids, and so may react far more easily than its film. Its levels include its uptake of water, which is taken to be fast, so they aren't like for like with a nonmetal's. It can take up only the case's own few waters, which it shares with any second metal, so it may still have too few. The etchant is met in buffered and dilute HF. Clusters and etchants are crossed systematically, so this needn't be a workable etch, and one step's rate isn't a film's etch rate.", "cluster_smiles": "[OH][Ga]([OH])(<-[OH2])[NH:2][Ga:1](<-[OH2])([F])[F]", "etchant_smiles": "[F-:3].F", "numbered_atoms": "1 is the centre, 2 leaves it, and 3 or an atom like it attacks. Protons on N, O, S and halogens are free to move, so the names are of the starting forms.", "total_charge": -1, "method": {"search": "A learned potential (OrbMol-v2), with a correction for the solvent that we fitted to DFT, searched at random for the complexes, intermediates and saddles, with protons passing directly or by way of the other molecules. It kept only paths on which the named etchant breaks the named bond, though a water may bind the centre too, and which leave the cluster's other bonds whole. So an attack by another of the molecules, on another bond or on a capping group may be faster. It also left out structures with a further bridge to a metal, which can be much lower. Most of that search ran on a quicker network that we taught to copy the potential, which then refined the lowest. A second search tried more of the waters on each metal, and other ways of sharing them and their protons, at the minima and saddles of the likelier paths, and a third did so again at those that then seemed to decide the barrier. DFT converged those that seemed clearly lower, and ωB97M-V chose among them. B3LYP-D4 binds each of a metal's ligands about 10 kJ/mol more weakly than ωB97M-V. That, and its liking for H₃O⁺, were then allowed for in choosing those forms, the paths and the side wells. All structures are closed shells, so no path by way of radicals, or of the solid's own electrons and holes, was searched.", "structures_and_vibrations": "B3LYP-D4 in PySCF, in a C-PCM continuum of water with SMD's radii (but at least 2 Å for metals), then converged the lowest candidates, followed each saddle downhill to both its ends by relaxations in short steps, and gave the vibrations, by differences of its forces. Its basis is def2-SVP on H to F, and def2-TZVP on heavier atoms without the main groups' f functions, with diffuse functions on N, chalcogens and halogens. Every structure, vibration and energy here is from DFT or beyond. ", "energies": "Final energies are single points by PySCF, in the def2-TZVPD basis with density fitting, in SMD's continuum of water at 25 °C, with SMD18's radii for Br and I and at least 2 Å for each metal. Elements past Kr have def2's scalar-relativistic core potentials, and there is no other relativity, no spin–orbit coupling and no counterpoise correction. The second continuum is C-PCM, with 1.2 times the van der Waals radii (1.32 Å for H, and at least 2.4 Å for metals) and no surface tensions. The values in a vacuum are on the same structures. There most ions with two or more negative charges don't bind their last electrons, which only the basis holds in. CCSD(T) is a composite estimate of its basis limit in a vacuum, with ωB97M-V's solvation energy added: Hartree–Fock in quadruple zeta, MP2's correlation extrapolated from triple and quadruple zeta (both by PySCF), and Psi4's DLPNO-CCSD(T) less its local MP2 in triple zeta, with its normal cut-offs, but for a tight one on pairs and looser ones on triples. The bases are jun-cc-pV(n+d)Z for H, B to F and Al to Cl, cc-pwCVnZ for the d block, and aug-cc-pwCVnZ less its highest diffuse shell for the heavier p block, with core potentials from Cu on. The d block's outer cores and the heavier p block's d shells are correlated, and other cores are frozen. On 14 small reactions of ours, the local approximation was 0.014 eV (0.6% of their mean size) from canonical CCSD(T) on average, and at most 0.04 eV (3%), and bound every complex a little too weakly.", "charges_and_bond_orders": "Charges, Wiberg's bond orders (both in intrinsic atomic orbitals) and frontier levels are ωB97M-V's in SMD. Atoms are numbered by their lines in that point's own structure, and angles are in degrees.", "free_energies": "A free energy adds to each method's energy the zero-point and thermal terms of a rigid rotor and harmonic oscillator, with Grimme's free-rotor entropy for soft modes, at 1 mol/L. Each state is the lowest arrangement that was found for it, with no symmetry number or entropy of conformers, so values are for one bond. Changes of conformer and of hydrogen bonds, the moves of protons away from an intermediate's centre or within the reactants' and products' complexes, and a metal's uptake of water are all taken to be fast.", "barriers_and_rates": "The barrier is the largest rise in free energy along the path, from the separate reactants, their complex, or any intermediate that is reached before that rise's top. B3LYP-D4, with estimated thermal terms, judges which minima off the path are so reached. But where such a minimum seemed deep enough to raise the barrier, and its way in lay within about 30 kJ/mol of that top, ωB97M-V at 25 °C settles it for all methods. Every method's barrier is along the path that is lowest by ωB97M-V, which needn't be its own lowest. Rates are Eyring's, with no tunnelling or recrossing. The continuum is that of pure water at 25 °C at every temperature, which is a rough stand-in for a hot or concentrated bath, and its own entropy is counted in the energy. Bringing molecules together costs a gas's entropy here, so a barrier from the separate reactants probably grows too fast with temperature, by roughly 15 kJ/mol in 100 K, and these rates give no reliable activation energy."}, "known_errors": "These calculations missed their check against measurements, in every method. On 31 measured rates of molecules in water, ωB97M-V's barriers are 13 kJ/mol (17%) off on average, which is over a hundredfold in rate. It orders 49 of 53 clearly different pairs of molecules' rates rightly, but its differences are about as far off as the measured ones are large. Against 19 etch rates of Si, Ge and their compounds, each taken as one site's barrier, it's 27 kJ/mol (30%) off, and orders only 16 of 21 clear pairs rightly, so it doesn't predict selectivities. Its 22 activation energies are 30 kJ/mol (51%) too low on average. No molecule tested an oxidation, fluoride's attack on Si, or any bond of Si or Ge but Si–O, and nothing tested HfO₂, ZrO₂, a low-k film or any III–V compound but AlN. For metals, ωB97M-V's barriers are 15 kJ/mol (29%) too low on average for eight exchanges on dissolved Al and Ga. Against nine etch rates of metals' oxides they are 44 (54%) too low, and order only 8 of 14 clear pairs rightly. In our own tests, three new searches in place of the one, with an earlier and less thorough way of following them up, moved 102 barriers by 4 kJ/mol (6%) on average, 13 of them by over 10, and by at most 26. Converging and vibrating the structures again in a triple-zeta basis on every atom moved 21 smaller cases' barriers by 1.2 kJ/mol (1.4%) on average, and by at most 4. The forces leave out the grid's response. Adding it, on a finer grid, moved 34 structures' free energies by 0.3 kJ/mol on average (0.4% of a typical barrier), and by at most 3.", "separate_reactants": {"about": "The zero of every level is the cluster alone at 1 mol/L, and the etchant together with its waters at 1 mol/L, each in the continuum. The cluster's form has NH₂(Ga)(Ga) and OH(Ga) in place of the named form's NH(Ga)(Ga) and OH₂(Ga), since none was found that is clearly lower by ωB97M-V. Its metal has taken up no more water there, so the other levels include any that it then binds. The etchant's waters are arranged as in a further search, for forms with fewer hydrogen bonds, whose softer vibrations lower the free energy. ", "cluster": {"centre": "Ga6", "centre's_charge": 1.48, "centre's_neighbours": [{"atoms": "Ga6–N5", "group": "NH₂(Ga), which leaves", "length_ang": 1.954, "bond_order": 0.55, "charge": -0.96, "hydrogen_bonds_accepted": 0}, {"atoms": "Ga6–O7", "group": "OH", "length_ang": 1.853, "bond_order": 0.62, "charge": -0.86, "hydrogen_bonds_accepted": 1, "angle_from_the_leaving_atom": 107}, {"atoms": "Ga6–F8", "group": "F", "length_ang": 1.814, "bond_order": 0.58, "charge": -0.63, "hydrogen_bonds_accepted": 0, "angle_from_the_leaving_atom": 110}, {"atoms": "Ga6–F9", "group": "F", "length_ang": 1.816, "bond_order": 0.58, "charge": -0.63, "hydrogen_bonds_accepted": 0, "angle_from_the_leaving_atom": 110}], "highest_filled_eV": -11.014, "lowest_empty_eV": 0.286}, "etchant_with_its_waters": {"molecules": "HF₂⁻ + 3 H₂O", "highest_filled_eV": -11.33, "imaginary_modes_counted_as_real_per_cm": ["52i"]}}, "mechanism": "binding first: the metal takes a new group, beside its waters or in place of one, and the bond breaks afterwards", "lowest_path_found": [{"point": "the reactants' complex", "molecules": "Ga₂H₇NO₄F₂ + F⁻ + HF + 3 H₂O", "free_energy_at_25_C_kJ_per_mol": {"ωB97M-V": 3.5, "PBE0-D3(BJ)": -7.7, "r²SCAN-D4": -16.3, "LC-ωPBE-D3(BJ)": 5.2, "ωB97M-V in C-PCM": -1.6}, "energy_without_thermal_terms_by_ωB97M-V_kJ_per_mol": -83.6, "centre": "Ga6", "centre's_charge": 1.47, "centre's_neighbours": [{"atoms": "Ga6–N5", "group": "NH₂(Ga), which leaves", "length_ang": 1.939, "bond_order": 0.56, "charge": -0.96, "hydrogen_bonds_accepted": 0}, {"atoms": "Ga6–O7", "group": "OH", "length_ang": 1.855, "bond_order": 0.59, "charge": -0.81, "hydrogen_bonds_accepted": 1, "angle_from_the_leaving_atom": 114}, {"atoms": "Ga6–F8", "group": "F", "length_ang": 1.813, "bond_order": 0.6, "charge": -0.63, "hydrogen_bonds_accepted": 0, "angle_from_the_leaving_atom": 110}, {"atoms": "Ga6–F9", "group": "F", "length_ang": 1.825, "bond_order": 0.56, "charge": -0.61, "hydrogen_bonds_accepted": 1, "angle_from_the_leaving_atom": 108}]}, {"point": "saddle 1", "what": "Between the two ends of its descents, Ga6–F11 forms.", "unstable_mode_per_cm": "118i", "that_mode_mostly_changes": ["Ga6–F11"], "free_energy_at_25_C_kJ_per_mol": {"ωB97M-V": 26.0, "PBE0-D3(BJ)": 20.9, "r²SCAN-D4": 7.7, "LC-ωPBE-D3(BJ)": 31.1, "ωB97M-V in C-PCM": 27.1}, "energy_without_thermal_terms_by_ωB97M-V_kJ_per_mol": -68.7, "centre": "Ga6", "centre's_charge": 1.45, "centre's_neighbours": [{"atoms": "Ga6–N5", "group": "NH₂(Ga), which leaves", "length_ang": 1.931, "bond_order": 0.58, "charge": -0.95, "hydrogen_bonds_accepted": 0}, {"atoms": "Ga6–O7", "group": "OH₂", "length_ang": 1.903, "bond_order": 0.5, "charge": -0.74, "hydrogen_bonds_accepted": 0, "angle_from_the_leaving_atom": 118}, {"atoms": "Ga6–F8", "group": "F", "length_ang": 1.805, "bond_order": 0.61, "charge": -0.62, "hydrogen_bonds_accepted": 0, "angle_from_the_leaving_atom": 116}, {"atoms": "Ga6–F9", "group": "F", "length_ang": 1.842, "bond_order": 0.52, "charge": -0.6, "hydrogen_bonds_accepted": 2, "angle_from_the_leaving_atom": 106}, {"atoms": "Ga6–F11", "group": "F", "length_ang": 2.637, "bond_order": 0.13, "charge": -0.69, "hydrogen_bonds_accepted": 2, "angle_from_the_leaving_atom": 80}]}, {"point": "intermediate 1", "what": "an intermediate with the bond whole, and a new group other than water on the metal", "molecules": "Ga₂H₁₂NO₆F₃ + F⁻ + H₂O", "free_energy_at_25_C_kJ_per_mol": {"ωB97M-V": -16.7, "PBE0-D3(BJ)": 0.9, "r²SCAN-D4": -29.9, "LC-ωPBE-D3(BJ)": 2.5, "ωB97M-V in C-PCM": -31.8}, "energy_without_thermal_terms_by_ωB97M-V_kJ_per_mol": -121.6, "centre": "Ga6", "centre's_charge": 1.34, "centre's_neighbours": [{"atoms": "Ga6–N5", "group": "NH₂(Ga), which leaves", "length_ang": 2.058, "bond_order": 0.44, "charge": -0.95, "hydrogen_bonds_accepted": 0}, {"atoms": "Ga6–O7", "group": "OH₂", "length_ang": 2.109, "bond_order": 0.32, "charge": -0.72, "hydrogen_bonds_accepted": 0, "angle_from_the_leaving_atom": 89}, {"atoms": "Ga6–F8", "group": "F", "length_ang": 1.884, "bond_order": 0.5, "charge": -0.68, "hydrogen_bonds_accepted": 0, "angle_from_the_leaving_atom": 178}, {"atoms": "Ga6–F9", "group": "F", "length_ang": 1.938, "bond_order": 0.42, "charge": -0.64, "hydrogen_bonds_accepted": 1, "angle_from_the_leaving_atom": 89}, {"atoms": "Ga6–F11", "group": "F", "length_ang": 1.901, "bond_order": 0.47, "charge": -0.69, "hydrogen_bonds_accepted": 0, "angle_from_the_leaving_atom": 89}, {"atoms": "Ga6–O12", "group": "OH₂", "length_ang": 2.069, "bond_order": 0.35, "charge": -0.73, "hydrogen_bonds_accepted": 0, "angle_from_the_leaving_atom": 94}]}, {"point": "saddle 2", "what": "Between the two ends of its descents, Ga6–F11 forms.", "unstable_mode_per_cm": "98i", "that_mode_mostly_changes": ["Ga6–F11"], "free_energy_at_25_C_kJ_per_mol": {"ωB97M-V": 12.7, "PBE0-D3(BJ)": 10.5, "r²SCAN-D4": -2.6, "LC-ωPBE-D3(BJ)": 21.1, "ωB97M-V in C-PCM": 10.0}, "energy_without_thermal_terms_by_ωB97M-V_kJ_per_mol": -83.2, "centre": "Ga6", "centre's_charge": 1.47, "centre's_neighbours": [{"atoms": "Ga6–N5", "group": "NH₂(Ga), which leaves", "length_ang": 1.927, "bond_order": 0.57, "charge": -0.95, "hydrogen_bonds_accepted": 0}, {"atoms": "Ga6–F8", "group": "F", "length_ang": 1.838, "bond_order": 0.53, "charge": -0.62, "hydrogen_bonds_accepted": 1, "angle_from_the_leaving_atom": 106}, {"atoms": "Ga6–F9", "group": "F", "length_ang": 1.817, "bond_order": 0.56, "charge": -0.6, "hydrogen_bonds_accepted": 1, "angle_from_the_leaving_atom": 119}, {"atoms": "Ga6–F10", "group": "F", "length_ang": 1.809, "bond_order": 0.59, "charge": -0.63, "hydrogen_bonds_accepted": 0, "angle_from_the_leaving_atom": 115}, {"atoms": "Ga6–F11", "group": "F", "length_ang": 2.919, "bond_order": 0.09, "charge": -0.71, "hydrogen_bonds_accepted": 3, "angle_from_the_leaving_atom": 65}]}, {"point": "intermediate 2", "what": "an intermediate with the bond whole, and a new group other than water on the metal", "molecules": "Ga₂H₆NO₃F₄⁻ + 4 H₂O", "free_energy_at_25_C_kJ_per_mol": {"ωB97M-V": -27.8, "PBE0-D3(BJ)": -27.2, "r²SCAN-D4": -44.6, "LC-ωPBE-D3(BJ)": -15.0, "ωB97M-V in C-PCM": -39.0}, "energy_without_thermal_terms_by_ωB97M-V_kJ_per_mol": -128.1, "centre": "Ga6", "centre's_charge": 1.42, "centre's_neighbours": [{"atoms": "Ga6–N5", "group": "NH₂(Ga), which leaves", "length_ang": 1.992, "bond_order": 0.49, "charge": -0.95, "hydrogen_bonds_accepted": 0}, {"atoms": "Ga6–F8", "group": "F", "length_ang": 1.926, "bond_order": 0.43, "charge": -0.64, "hydrogen_bonds_accepted": 1, "angle_from_the_leaving_atom": 89}, {"atoms": "Ga6–F9", "group": "F", "length_ang": 1.865, "bond_order": 0.5, "charge": -0.62, "hydrogen_bonds_accepted": 1, "angle_from_the_leaving_atom": 130}, {"atoms": "Ga6–F10", "group": "F", "length_ang": 1.843, "bond_order": 0.55, "charge": -0.65, "hydrogen_bonds_accepted": 0, "angle_from_the_leaving_atom": 117}, {"atoms": "Ga6–F11", "group": "F", "length_ang": 1.923, "bond_order": 0.44, "charge": -0.65, "hydrogen_bonds_accepted": 1, "angle_from_the_leaving_atom": 89}]}, {"point": "held point 1", "what": "No lower saddle was found for this part, in which Ga6–N5 breaks. In its place this is the structure relaxed with N5–Ga6 held apart, from which DFT falls to the bonded side when it's let go.", "force_left_on_that_bond_eV_per_ang": 0.13, "free_energy_at_25_C_kJ_per_mol": {"ωB97M-V": 28.7, "PBE0-D3(BJ)": 37.1, "r²SCAN-D4": 15.7, "LC-ωPBE-D3(BJ)": 45.6, "ωB97M-V in C-PCM": 5.2}, "energy_without_thermal_terms_by_ωB97M-V_kJ_per_mol": -58.2, "centre": "Ga6", "centre's_charge": 1.43, "centre's_neighbours": [{"atoms": "Ga6–N5", "group": "NH₂(Ga), which leaves", "length_ang": 3.526, "bond_order": 0.06, "charge": -1.02, "hydrogen_bonds_accepted": 0}, {"atoms": "Ga6–O7", "group": "OH₂", "length_ang": 2.007, "bond_order": 0.39, "charge": -0.7, "hydrogen_bonds_accepted": 0, "angle_from_the_leaving_atom": 73}, {"atoms": "Ga6–F8", "group": "F", "length_ang": 1.86, "bond_order": 0.51, "charge": -0.67, "hydrogen_bonds_accepted": 0, "angle_from_the_leaving_atom": 77}, {"atoms": "Ga6–F9", "group": "F", "length_ang": 1.834, "bond_order": 0.55, "charge": -0.66, "hydrogen_bonds_accepted": 0, "angle_from_the_leaving_atom": 175}, {"atoms": "Ga6–F10", "group": "F", "length_ang": 1.893, "bond_order": 0.45, "charge": -0.62, "hydrogen_bonds_accepted": 1, "angle_from_the_leaving_atom": 84}, {"atoms": "Ga6–F11", "group": "F", "length_ang": 1.869, "bond_order": 0.5, "charge": -0.62, "hydrogen_bonds_accepted": 1, "angle_from_the_leaving_atom": 78}]}, {"point": "the products' complex", "molecules": "GaH₆O₃F₃ + GaH₆NO₃ + F⁻ + H₂O", "free_energy_at_25_C_kJ_per_mol": {"ωB97M-V": -32.5, "PBE0-D3(BJ)": -21.3, "r²SCAN-D4": -50.3, "LC-ωPBE-D3(BJ)": -19.4, "ωB97M-V in C-PCM": -39.7}, "energy_without_thermal_terms_by_ωB97M-V_kJ_per_mol": -129.8, "centre": "Ga6", "centre's_charge": 1.37, "centre's_neighbours": [{"atoms": "Ga6–N5", "group": "NH₃(Ga), which leaves", "length_ang": 4.4, "bond_order": 0, "charge": -0.79, "hydrogen_bonds_accepted": 0}, {"atoms": "Ga6–O7", "group": "OH₂", "length_ang": 2.047, "bond_order": 0.36, "charge": -0.71, "hydrogen_bonds_accepted": 0}, {"atoms": "Ga6–F8", "group": "F", "length_ang": 1.903, "bond_order": 0.46, "charge": -0.64, "hydrogen_bonds_accepted": 1}, {"atoms": "Ga6–F9", "group": "F", "length_ang": 1.88, "bond_order": 0.5, "charge": -0.68, "hydrogen_bonds_accepted": 0}, {"atoms": "Ga6–F10", "group": "F", "length_ang": 1.88, "bond_order": 0.49, "charge": -0.68, "hydrogen_bonds_accepted": 0}, {"atoms": "Ga6–O12", "group": "OH₂", "length_ang": 2.059, "bond_order": 0.35, "charge": -0.71, "hydrogen_bonds_accepted": 0}, {"atoms": "Ga6–O13", "group": "OH₂", "length_ang": 2.06, "bond_order": 0.35, "charge": -0.71, "hydrogen_bonds_accepted": 1}]}], "barrier": {"at_25_C_kJ_per_mol": {"ωB97M-V": 56.5, "PBE0-D3(BJ)": 64.4, "r²SCAN-D4": 60.4, "LC-ωPBE-D3(BJ)": 60.6, "ωB97M-V in C-PCM": 44.1}, "range_over_the_methods_kJ_per_mol": 20.3, "that_range_as_percent_of_ωB97M-V's_barrier": 36, "by_ωB97M-V_it_runs": "from intermediate 2 to held point 1", "its_parts_by_ωB97M-V_kJ_per_mol": {"energy_in_a_vacuum": 66.7, "the_continuum": 3.2, "zero_point_energy": -10.3, "thermal_enthalpy": 2.6, "minus_T_times_entropy": -5.8}, "the_same_rise_by_the_structures'_B3LYP-D4_kJ_per_mol": 69.1}, "rates": [{"celsius": 25, "barrier_by_ωB97M-V_kJ_per_mol": 56.5, "log10_of_the_rate_per_second_with_1_mol_per_L_of_etchant": {"ωB97M-V": 2.9, "PBE0-D3(BJ)": 1.5, "r²SCAN-D4": 2.2, "LC-ωPBE-D3(BJ)": 2.2, "ωB97M-V in C-PCM": 5.1}}, {"celsius": 80, "barrier_by_ωB97M-V_kJ_per_mol": 55.6, "log10_of_the_rate_per_second_with_1_mol_per_L_of_etchant": {"ωB97M-V": 4.6, "PBE0-D3(BJ)": 3.5, "r²SCAN-D4": 4.1, "LC-ωPBE-D3(BJ)": 4.0, "ωB97M-V in C-PCM": 6.5}}], "net_reaction": {"about": "That bond's reaction with the neutral reagent, between separate molecules in the continuum with no explicit water, each at 1 mol/L but for water, which is pure. The form of [OH][Ga]([OH])(<-[OH2])[NH][Ga](<-[OH2])([F])[F] that is used has NH₂(Ga)(Ga) and OH(Ga) in place of the named form's NH(Ga)(Ga) and OH₂(Ga), since none was found that is clearly lower by ωB97M-V. The form of [NH2][Ga]([OH])([OH])<-[OH2] that is used has NH₃(Ga) and OH(Ga) in place of the named form's NH₂(Ga) and OH₂(Ga), since none was found that is clearly lower by ωB97M-V. Against eight measured equilibria, ωB97M-V's net reactions are 28 kJ/mol (109%) too favourable for the four in which HF replaces a borate's OH, and 6 (47%) off on average for the rest. Against the NBS tables (Wagman et al., J. Phys. Chem. Ref. Data 11, Suppl. 2, 1982), ωB97M-V in SMD hydrates a lone HF 14 kJ/mol (43%) too weakly, and a water 4 kJ/mol (16%) too strongly, which by itself makes the side with HF too high.", "smiles": "F + [OH][Ga]([OH])(<-[OH2])[NH][Ga](<-[OH2])([F])[F] >> [NH2][Ga]([OH])([OH])<-[OH2] + [OH2]->[Ga]([F])([F])[F]", "free_energy_at_25_C_kJ_per_mol": {"ωB97M-V": -34.6, "PBE0-D3(BJ)": -27.6, "r²SCAN-D4": -34.3, "LC-ωPBE-D3(BJ)": -32.1, "CCSD(T)": -33.9, "ωB97M-V in C-PCM": -24.8}, "energy_without_thermal_terms_by_ωB97M-V_kJ_per_mol": -17.2}, "other_saddles_or_held_points": {"about": "These are the structures' own B3LYP-D4 energies, with no thermal terms, above the reactants' complex. None is on the paths above.", "list": [{"between": ["the products' complex", "intermediate 1"], "is_a_saddle": true, "energy_kJ_per_mol": 66.9, "changing_bonds_ang": ["O–H 1.12", "N–Ga 3.05", "F–H 1.25"]}]}, "starts_in_the_search": 10023, "doubts": ["Some of these results are doubtful; see the notes after them."], "series": ["MF₂(H₂O)–NHM(OH)₂(H₂O), in which what changes is the element M", "GaF₂(H₂O)–NHGa(OH)₂(H₂O) with each etchant"], "structures_ang": {"the separate cluster": ["O 2.055 1.283 -0.583", "Ga 1.309 -0.210 0.163", "O 2.299 -1.629 0.749", "O 0.281 0.423 1.727", "N -0.106 -0.817 -1.055", "Ga -1.832 0.097 -0.979", "O -2.027 0.752 0.743", "F -1.880 1.411 -2.228", "F -3.159 -1.073 -1.387", "H 2.783 1.637 -0.051", "H 3.164 -1.355 1.088", "H -0.265 -1.819 -0.893", "H 0.265 -0.198 2.475", "H 0.250 -0.750 -2.016", "H -2.440 1.628 0.788", "H -0.698 0.621 1.458"], "the reactants' complex": ["O -2.586 1.466 -0.606", "Ga -1.051 1.205 0.384", "O -0.749 2.374 1.748", "O -1.138 -0.582 1.101", "N 0.373 1.158 -0.986", "Ga 2.139 0.495 -0.537", "O 2.150 -1.198 0.223", "F 3.182 0.416 -2.017", "F 2.919 1.676 0.616", "F 0.858 -1.171 2.433", "F 1.248 -2.877 -1.153", "O -1.349 -2.255 -0.872", "O 1.554 1.326 3.026", "O -2.275 -0.336 -2.615", "H -3.393 1.405 -0.073", "H 0.036 2.084 2.265", "H -1.227 -1.283 0.367", "H -0.331 -0.846 1.688", "H 0.016 0.596 -1.769", "H 1.683 -1.222 1.115", "H 1.688 -2.079 -0.488", "H 0.475 2.109 -1.359", "H -1.646 -1.642 -1.588", "H -0.419 -2.503 -1.080", "H 2.148 1.529 2.278", "H 1.312 0.377 2.878", "H -3.108 -0.560 -3.055", "H -2.509 0.339 -1.926"], "saddle 1": ["O -2.737 1.548 -1.286", "Ga -1.396 0.896 -0.221", "O -1.256 1.894 1.303", "O -1.817 -0.932 0.244", "N 0.314 0.763 -1.216", "Ga 1.854 -0.086 -0.419", "O 1.608 -1.803 0.363", "F 3.347 -0.102 -1.436", "F 2.337 0.955 1.022", "F -0.259 -1.893 1.954", "F 1.013 -2.035 -1.984", "O -1.502 -2.401 -1.865", "O 0.423 0.455 3.035", "O 0.996 3.469 0.843", "H -2.715 1.167 -2.176", "H -0.754 1.402 1.993", "H -1.752 -1.542 -0.570", "H -1.222 -1.336 0.967", "H 0.129 0.267 -2.095", "H 0.835 -1.870 1.057", "H 1.308 -2.252 -0.498", "H 0.579 1.720 -1.478", "H -1.927 -1.991 -2.634", "H -0.511 -2.266 -1.994", "H 1.191 0.670 2.473", "H 0.159 -0.446 2.731", "H 1.625 2.727 0.891", "H 0.130 3.023 0.995"], "intermediate 1": ["O -1.004 2.695 -1.199", "Ga -1.629 0.700 -0.606", "O -1.501 1.285 1.172", "O -2.106 -1.225 0.048", "N 0.024 0.044 -1.396", "Ga 1.842 0.444 -0.518", "O 2.041 -1.608 -0.077", "F 3.506 0.752 0.310", "F 1.522 2.333 -0.809", "F -0.141 -2.612 0.746", "F 2.694 0.118 -2.186", "O 1.030 0.646 1.374", "O -3.184 0.948 -1.572", "O 0.766 -1.542 2.950", "H -1.175 2.894 -2.133", "H -3.734 0.151 -1.548", "H -1.317 -1.799 0.356", "H -2.749 -1.230 0.775", "H -0.036 -0.966 -1.545", "H 1.179 -2.055 0.204", "H 2.351 -2.078 -0.867", "H 0.111 0.442 -2.335", "H 0.067 0.939 1.382", "H 1.059 -0.152 1.964", "H -1.579 2.249 1.221", "H -0.008 2.692 -1.092", "H 0.391 -2.056 2.186", "H 1.580 -2.007 3.194"], "saddle 2": ["O 2.646 -0.909 0.163", "Ga 0.849 -1.045 0.533", "O -0.080 -1.290 -1.135", "O 0.246 -2.368 1.661", "N 0.277 0.647 1.336", "Ga -0.148 2.214 0.300", "O 0.666 0.482 -2.892", "F 1.456 2.995 -0.145", "F -0.975 2.020 -1.306", "F -1.018 3.509 1.217", "F -2.459 0.661 1.176", "O -2.255 -1.558 2.652", "O -2.583 -0.836 -0.836", "O 2.961 1.178 -1.572", "H 3.024 -1.740 -0.160", "H 0.229 -0.655 -1.867", "H 0.290 -3.249 1.259", "H -1.096 -1.157 -1.044", "H -0.620 0.456 1.806", "H 0.051 1.156 -2.536", "H 1.547 0.749 -2.520", "H 0.957 0.910 2.059", "H -1.398 -1.904 2.316", "H -2.392 -0.725 2.135", "H -3.065 -1.629 -0.560", "H -2.576 -0.222 -0.023", "H 2.926 0.406 -0.952", "H 2.542 1.904 -1.066"], "intermediate 2": ["O 2.713 -0.306 -0.466", "Ga 1.143 -0.604 0.451", "O -0.133 -1.393 -0.752", "O 1.175 -1.880 1.788", "N 0.481 1.125 1.066", "Ga -0.868 2.176 0.043", "O -0.313 -0.021 -2.941", "F -2.266 1.224 0.966", "F -1.727 1.777 -1.564", "F -1.388 3.785 0.775", "F 0.554 2.998 -0.955", "O 2.006 1.381 -2.507", "O -2.395 -1.359 0.477", "O -1.281 -2.479 2.725", "H 3.143 -1.132 -0.736", "H -0.210 -0.904 -1.645", "H 1.779 -1.638 2.507", "H -1.069 -1.419 -0.333", "H 0.091 0.978 2.003", "H -0.926 0.654 -2.569", "H 0.563 0.445 -2.925", "H 1.299 1.729 1.192", "H 1.506 2.041 -1.970", "H 2.360 0.757 -1.826", "H -2.110 -1.794 1.318", "H -2.421 -0.391 0.687", "H -1.358 -3.444 2.771", "H -0.349 -2.306 2.420"], "held point 1": ["O 2.445 -1.227 -0.823", "Ga 1.087 -1.116 0.443", "O -0.521 -1.436 -0.674", "O 0.959 -2.531 1.645", "N 0.973 0.571 1.225", "Ga -1.251 2.257 -0.929", "O 0.610 2.603 -1.593", "F -0.853 3.539 0.358", "F -2.304 3.242 -2.063", "F -1.120 0.692 -1.986", "F -2.425 1.380 0.233", "O 2.129 0.749 -2.575", "O -2.589 -1.221 0.910", "O -1.190 -1.925 3.172", "H 2.470 -2.090 -1.264", "H -0.705 -0.647 -1.262", "H 0.834 -3.385 1.204", "H -1.341 -1.479 -0.081", "H 0.746 0.566 2.220", "H 1.182 1.843 -1.958", "H 1.149 3.104 -0.960", "H 1.796 1.159 1.093", "H 2.251 -0.025 -1.949", "H 1.710 0.374 -3.364", "H -2.165 -1.379 1.789", "H -2.591 -0.246 0.775", "H -0.371 -2.178 2.666", "H -0.915 -1.196 3.749"], "the products' complex": ["O -3.117 2.260 -1.712", "Ga -1.770 1.409 -0.794", "O -1.999 1.563 1.048", "O -1.480 -0.364 -1.238", "N -0.037 2.381 -1.003", "Ga 1.170 -0.893 1.677", "O -0.594 -1.539 0.865", "F 1.970 -2.502 1.051", "F 0.673 -1.627 3.334", "F 2.782 -0.155 2.303", "F 0.882 -0.851 -2.276", "O 0.193 0.838 2.216", "O 1.587 0.065 -0.098", "O 1.209 -3.352 -1.407", "H -3.215 1.901 -2.607", "H -2.763 1.062 1.371", "H -0.965 -1.063 0.032", "H -0.656 -0.503 -1.772", "H -0.030 3.274 -0.501", "H -0.693 1.081 1.775", "H -0.508 -2.473 0.615", "H 0.195 2.577 -1.982", "H 0.024 0.824 3.171", "H 0.711 1.786 -0.614", "H 2.540 0.241 -0.131", "H 1.324 -0.354 -1.009", "H 1.507 -3.123 -0.499", "H 1.060 -2.464 -1.814"]}, "notes_on_the_results": {"doubts": ["The highest point of the climb is held point 1, and no saddle, so the barrier is only a rough one."]}, "run_times": ["search by a learned potential (OrbMol-v2) plus a model of solvation (28 atoms): 1,081 s on 32 vCPUs (AMD EPYC).", "convergence of saddles, with the descents to their ends, by B3LYP-D4 in C-PCM water, in PySCF, 5 runs (28 atoms): 777 to 1,841 s each on 16 vCPUs (AMD EPYC, Intel Xeon).", "relaxation of the lowest candidates by B3LYP-D4 in C-PCM water, in PySCF, 8 runs (28 atoms): 58 to 733 s each on 16 vCPUs (AMD EPYC, Intel Xeon).", "search by a learned potential (OrbMol-v2) plus a model of solvation, 11 runs (11 to 28 atoms): 32 to 1,601 s each on 16 vCPUs (AMD EPYC, Intel Xeon).", "vibrations by B3LYP-D4 in C-PCM water, in PySCF, 9 runs (28 atoms): 720 to 1,545 s each on 32 vCPUs (AMD EPYC, Intel Xeon).", "def2-TZVPD single points in PySCF, in four functionals in SMD water, and in ωB97M-V also in C-PCM and a vacuum, 12 runs (28 atoms): 594 to 1,322 s each on 8 vCPUs (AMD EPYC, Intel Xeon).", "relaxation of the lowest candidates by B3LYP-D4 in C-PCM water, in PySCF (16 atoms): 359 s on 8 vCPUs (AMD EPYC).", "vibrations by B3LYP-D4 in C-PCM water, in PySCF (16 atoms): 305 s on 16 vCPUs (AMD EPYC).", "relaxation of the lowest candidates by B3LYP-D4 in C-PCM water, in PySCF, 7 runs (2 to 12 atoms): 12 to 157 s each on 4 vCPUs (AMD EPYC, Intel Xeon).", "vibrations by B3LYP-D4 in C-PCM water, in PySCF, 6 runs (2 to 12 atoms): 7 to 189 s each on 4 vCPUs (AMD EPYC, Intel Xeon).", "def2-TZVPD single points in PySCF, in four functionals in SMD water, and in ωB97M-V also in C-PCM and a vacuum, 6 runs (2 to 16 atoms): 11 to 616 s each on 4 vCPUs (AMD EPYC, Intel Xeon).", "search by a learned potential (OrbMol-v2) plus a model of solvation, 2 runs (2 to 7 atoms): 11 to 120 s each on 4 vCPUs (AMD EPYC)."]}